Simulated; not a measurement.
{"formula": "CdZnO2", "space_group": "Pna2_1", "property": "relaxed structure and formation energy", "method": {"name": "r²SCAN", "program": "dft", "known_error": "On oxides and halides in our tests, it missed measured formation enthalpies by 0.07 eV per atom and volumes by 1% on average. Its competing phases and elements may have used any of our builds. Put on one zero, their energies agreed within 0.13 meV per atom in nine of ten, but about one magnetic run in fifty ended in another state."}, "notes": ["A learned potential took the relaxation's first steps, and DFT finished it. No distortion of lower symmetry was looked for, except any that an order of spins or orbitals brings, so the crystal may be unstable against one.", "The hull is built from a list of measured and predicted phases of these elements, in the same method. Most of those were relaxed by a learned potential and then loosely by DFT, which in a few left the potential's cell as it was.", "A label such as O1 counts that element's sites, in the structure's order.", "The formation energy is relative to hcp Cd, hcp Zn and O₂ molecules.", "The gap of an oxide of Zn, Cd, In or tetravalent Sn in r²SCAN is often half the real one."], "caution": "Some of these results are doubtful; see the notes after them.", "values": {"formation_energy_eV_per_atom": -1.405, "energy_above_hull_meV_per_atom": 41, "cohesive_energy_eV_per_atom": 3.46, "band_gap_eV": 0.48, "gap_is_direct": true, "least_direct_gap_eV": 0.48, "density_g_per_cm3": 6.29, "volume_Å3_per_atom": 13.84, "magnetic_order": "none", "dimensions_of_bonding": 3, "is_polar": true, "nearest_neighbours_Å": {"Zn–O": 1.96, "Cd–O": 2.19}, "neighbours": {"Cd": "4 O (2 at 2.19, 1 at 2.20 and 1 at 2.22 Å) [CdO₄ tetrahedron, angles 107 to 115°]", "Zn": "4 O (1 at 1.96, 2 at 1.97 and 1 at 1.98 Å) [ZnO₄ tetrahedron, angles 107 to 113°]", "O1": "2 Zn at 1.96 and 1.97 Å (117° apart) and 2 Cd at 2.19 Å", "O2": "2 Zn at 1.97 and 1.98 Å (119° apart) and 2 Cd at 2.20 and 2.22 Å"}, "shortest_distances_of_other_pairs_Å": {"Cd–Zn": 3.35, "Zn–Zn": 3.36, "Cd–Cd": 3.38}, "lowest_mixture_of_other_formulas": [{"formula": "CdO", "space_group": "Fm-3m", "share_of_atoms": 0.5, "formation_energy_eV_per_atom": -1.257, "structure_is_from": "the Materials Project"}, {"formula": "ZnO", "space_group": "P6_3mc", "share_of_atoms": 0.5, "formation_energy_eV_per_atom": -1.636, "structure_is_from": "the Materials Project"}], "energy_above_that_mixture_meV_per_atom": 41}, "structure": {"cell": {"a": 5.896, "b": 6.891, "c": 5.452}, "sites": [["Cd", "4a", 0.0898, 0.1229, 0], ["Zn", "4a", 0.0765, 0.6266, 0.0028], ["O", "4a", 0.0614, 0.6076, 0.3634], ["O", "4a", 0.1004, 0.1423, 0.4069]], "relaxed_in": "r²SCAN", "before_relaxation": {"source": "a calculated one from the Alexandria database", "space_group": "Pna2_1", "cell": {"a": 5.991, "b": 6.986, "c": 5.565}, "sites": [["Cd", "4a", 0.0895, 0.1232, 0], ["Zn", "4a", 0.0768, 0.6264, 0.0025], ["O", "4a", 0.0624, 0.6077, 0.3618], ["O", "4a", 0.1004, 0.1421, 0.4045]]}}, "notes_on_the_results": {"notes": ["With a gap as narrow as this crystal's, r²SCAN can put the wrong valley lowest, as it does in Ge.", "Through its 4 O, Cd shares corners with 4 Cd (Cd–O–Cd 100 to 103°) and 8 Zn. Through its 4 O, Zn shares corners with 8 Cd and 4 Zn (Zn–O–Zn 117 to 119°).", "Learned potentials relaxed some other structures of this formula and put them higher, and DFT didn't calculate them, so one may still be lower. The nearest is in space group P3m1, and is estimated to lie about 50 meV per atom higher.", "The relaxed crystal is itself among the listed phases, one from Alexandria.", "No moments survive from a start with parallel spins.", "The band gap is direct, at Γ."]}, "run_times": {"relaxation_and_ground_state": ["The learned potential PET-MAD, first guess at the structure, which DFT may not use (16 atoms): 14 s on 4 vCPUs (AMD EPYC).", "r²SCAN single point, 3 runs (16 atoms): from 20 s (48 k-points, spin-polarised) to 38 s (160 k-points) on 4 vCPUs, summing to 93 s.", "r²SCAN relaxation (16 atoms, 96 k-points, 5 steps): 10 s on 16 vCPUs (AMD EPYC).", "r²SCAN single point with band energies (16 atoms, 96 k-points, bands at 120 k-points): 22 s on 16 vCPUs (AMD EPYC).", "r²SCAN single point with band energies (16 atoms, 96 k-points, bands at 4 k-points): 24 s on 4 vCPUs (AMD EPYC).", "Together these used 17 vCPU-minutes."]}}